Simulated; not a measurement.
{"formula": "PtAl", "space_group": "P2_13", "property": "relaxed structure and ground state", "method": {"name": "PBE0", "program": "dft", "in_general": "The crystal is relaxed with density functional theory in a plane-wave PAW code, using PBE0, a hybrid functional with a quarter of exact exchange, with spin. DFT starts from a learned potential's guess (PET-MAD or PET-OMat) where that lies near the starting structure, and from the starting structure too where the guess goes far. A few collinear magnetic orders are tried wherever a moment survives, and the relaxation keeps the starting symmetry unless such an order lowers it. All this is at 0 K, for perfectly ordered crystals, without zero-point energy, spin–orbit coupling, a Hubbard U or long-range dispersion forces. Here r²SCAN relaxes each crystal first and searches its magnetic orders. PBE0 then relaxes it again on a coarser k-mesh, and its energy is corrected to the usual mesh by the change that r²SCAN shows between the two. In HSE06, where we tested it, that leaves an error of about 2 meV per atom in an insulator, and up to 20 in a metal. Where both functionals give a crystal no moments and a gap of over 0.15 eV, and r²SCAN shows that the coarser mesh displaces its structure, that is corrected in the same way."}, "notes": ["PBE0 began from r²SCAN's result, and ran on a coarser k-mesh. Its energy is corrected to the usual mesh by the change that r²SCAN shows between the two, which in a metal leaves it uncertain by 5 to 20 meV per atom."], "values": {"volume_Å3_per_atom": 14.46, "density_g_per_cm3": 12.75, "formation_energy_eV_per_atom": -1.25, "band_gap_eV": 0.0, "magnetic_order": "none"}, "structure": {"cell": {"a": 4.872}, "sites": [["Pt", "4a", 0.0974, 0.0974, 0.0974], ["Al", "4a", 0.4061, 0.4061, 0.4061]], "relaxed_in": "PBE0", "starting_structure": "a calculated one from the Materials Project", "before_relaxation": {"space_group": "P2_13", "cell": {"a": 4.879}, "sites": [["Pt", "4a", 0.0949, 0.0949, 0.0949], ["Al", "4a", 0.406, 0.406, 0.406]]}}, "notes_on_the_results": {"notes": ["Relaxed PtAl: space group P2_13, 8 atoms in the primitive cell, 14.46 Å³ per atom, 12.75 g/cm³", "Neighbours: Pt has 7 Al (3 at 2.59, 1 at 2.61 and 3 at 2.62 Å) and 6 Pt at 3.01 Å. Al has 7 Pt (3 at 2.59, 1 at 2.61 and 3 at 2.62 Å) and 6 Al at 3.01 Å.", "Formation energy: −1.250 eV per atom, from fcc Pt (space group Fm-3m, ferromagnetic in the lowest state that our search found in PBE0, unlike the real metal) and fcc Al (space group Fm-3m).", "Magnetism: no moments. No lower state with moments came from a search in r²SCAN, or from a start with high spins in PBE0.", "r²SCAN had relaxed the crystal to 14.52 Å³ per atom.", "Band gap (PBE0): none, so it is a metal."]}, "run_times": {"this_calculation": ["r²SCAN single point, 7 runs (8 atoms): from 5 s (250 k-points, light settings) to 9 s (686 k-points) on 4 vCPUs, summing to 48 s.", "r²SCAN relaxation (8 atoms, 432 k-points, 4 steps): 11 s on 4 vCPUs (AMD EPYC).", "PBE0 single point, 3 runs (8 atoms, 5×5×5 k-mesh): from 13 s to 72 s (spin-polarised) on 16 vCPUs, summing to 2.2 min.", "PBE0 relaxation (8 atoms, 5×5×5 k-mesh, 5 steps): 45 s on 16 vCPUs (AMD EPYC).", "Together these used 51 vCPU-minutes."]}}